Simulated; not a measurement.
{"formula": "YBi2S4Cl", "space_group": "C2/m", "property": "refractive index and optical absorption", "method": {"name": "r²SCAN with spin–orbit coupling, by independent particles, with the shift that would give HSE06's gap without the coupling, and without excitons, local fields or phonons", "program": "dft", "known_error": "In our tests it missed 15 measured gaps of compounds of Tl, Pb or Bi by 0.4 eV on average, mostly too low, and eight refractive indices were 4% too high."}, "notes": ["Each transition is smeared by 0.1 eV, which limits how well an onset is placed.", "Local fields would lower the index and the absorption most for light polarised perpendicular to its layers. In our tests on four layered semiconductors, that index less the one within the layers was 0.2 to 0.6 too high, so a large birefringence may be half the real one, and a small one many times too small or of the wrong sign.", "The remaining notes are on the crystal's structure and ground state.", "Without spin–orbit coupling, the gap in r²SCAN+rVV10 of a compound of Pb, Bi or Po can be far wider than the real one, as it is in PbTe and Bi₂Te₃.", "With spin–orbit coupling a gap in r²SCAN+rVV10 is usually too narrow, so it needn't be nearer the real one than the gap without."], "structure": {"cell": {"a": 12.701, "b": 3.965, "c": 8.414, "beta": 114.09}, "sites": [["Y", "2a", 0, 0, 0], ["Bi", "4i", 0.2065, 0, 0.7189], ["S", "4i", 0.1669, 0, 0.3282], ["S", "4i", 0.3713, 0, 0.0549], ["Cl", "2d", 0, 0.5, 0.5]], "relaxed_in": "r²SCAN+rVV10", "starting_structure": "a calculated one from the Open Quantum Materials Database"}, "values": {"refractive_index_at_long_wavelengths": 2.94, "electronic_permittivity": 8.62, "refractive_index_at_589_nm": 3.34, "refractive_index_at_589_nm_by_polarisation": {"at 8° from a": 3.16, "nearly perpendicular to the ab plane": 3.42, "along b": 3.44}, "birefringence_at_long_wavelengths": 0.187, "birefringence_at_589_nm": 0.283, "abbe_number": null, "onset_of_direct_absorption_at_1_per_μm_eV": 2.39, "onset_above_band_gap_eV": 0.41, "onset_of_direct_absorption_at_10_per_μm_eV": 2.72, "direct_absorption_at_589_nm_per_μm": 0, "efficiency_of_an_ideal_solar_cell_0.5_μm_thick_by_direct_absorption_percent": 12.4}, "ground_state": {"method": "r²SCAN+rVV10", "program": "dft", "energy_above_hull_meV_per_atom": 43, "magnetic_order": "none"}, "notes_on_the_results": {"notes": ["Every transition is moved up by 0.47 eV, which without the coupling would make the least direct gap 2.75 eV, as in HSE06. The coupling narrows r²SCAN's least direct gap by 0.48 eV, to 1.80 eV, which the shift makes 2.27 eV. It narrows r²SCAN's band gap by 0.48 eV, and the same change turns the 2.45 eV in HSE06 into 1.98 eV.", "Some polarisation reaches 1 per μm at 2.31 eV, and at 2.43 eV all of them do, a spread of 0.12 eV. The first polarisation lies at 11° from c and the last nearly perpendicular to the bc plane, 84° apart.", "Up to 9 eV, the mean ε₂, smoothed by 0.1 eV, has peaks of 13 at 3.6 eV and 13 at 5.1 eV.", "The mean index rises by 0.5447 from 656 to 486 nm, for an Abbe number of 4.3, which doesn't count, since the crystal absorbs at or near those wavelengths.", "Sunlight (AM1.5G) offers 15.1 mA/cm² above the band gap of 1.98 eV, of which a film 500 nm thick on a mirror, with no reflection at its front, absorbs 8.1 by direct transitions. With only the radiative loss of a perfect absorber with that gap, a film's efficiency would be 12.4%.", "Without the coupling, by the same functional and shift, absorption would reach 1 per μm at 2.93 eV, which is 0.48 eV above its band gap of 2.45 eV; the spread between polarisations would be 0.41 eV; the index at 589 nm would be 3.10; a film's efficiency would be 4.9%."]}, "run_times": {"this_property": ["r²SCAN single point, 2 runs (8 atoms): 9 s (60 k-points) and 17 s (225 k-points) on 4 vCPUs (Intel Xeon).", "r²SCAN single point with band energies, 2 runs (8 atoms, 60 k-points): 10 s (bands at 10 k-points) and 18 s (bands at 87 k-points) on 4 vCPUs (Intel Xeon).", "HSE06 single point with band energies (8 atoms, 60 k-points, bands at 6 k-points): 29 s on 16 vCPUs (Intel Xeon).", "r²SCAN+SOC single point with band energies (8 atoms, 60 k-points, with a search for the band edges over many further k-points): 9 s on 16 vCPUs (Intel Xeon).", "r²SCAN+SOC single point with independent-particle optics (8 atoms, 108 k-points, 2,916-point k-mesh for the optics, 156 bands): 10 min on 16 vCPUs (Intel Xeon).", "r²SCAN single point with independent-particle optics (8 atoms, 108 k-points, 2,916-point k-mesh for the optics, 78 bands): 28 s on 16 vCPUs (AMD EPYC).", "r²SCAN single point with independent-particle optics (8 atoms, 108 k-points, 78 bands, k·p interpolation between the k-points): 38 s on 4 vCPUs (Intel Xeon).", "Together these used 3.1 vCPU-hours."]}}